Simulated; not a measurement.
{"material": "amorphous SiO₂/largely crystalline HfO₂ with an oxide layer of 50% Ge and 50% Lu, at 10.9×10¹⁴ cations/cm²", "family": "thinner and thicker dipole layers between amorphous silica and largely crystalline hafnia", "design": {"dopant": "Ge", "codopant": "Lu", "share": 50, "cations": 12}, "added_cations_1e14_per_cm2": {"Ge": 5.44, "Lu": 5.44}, "method": "Learned potentials made this structure. NEP89 quenched the two films, and PET-MAD relaxed them, and then, with every mass set to 25 u, melted the middle of the stack at 5000 K, held it at 3200 K for 4.5 ps, cooled it to 1400 K in 9 ps and then to 100 K, and relaxed it. r²SCAN at 500 eV (PAW, Γ point, dipole correction) then relaxed it for up to 12 steps, towards 0.12 eV/Å. Atoms tagged 0 stayed where the potentials put them, and those tagged 2 moved as one body. The undoped stacks' and crystalline oxides' values were calculated beforehand in the DFT code, with the same PAW files. A threshold shift is the vacuum step of a blank, which is the same stack with a layer of HfO₂, less this stack's. The blank's layer has as many cations as this one. What HSE06 adds to the blank is taken from a blank with eight. No cell was tested for whether bonds still join the silica to the hafnia.", "check_against_measurements": "At this dose the method failed its check. With La, Al and Y, mean shifts from the blank were 0.37 V off, where predicting no shift gives 0.29, though the three came out in the measured order. From the stack with no layer, which wasn't the check's zero, they were 0.20 V off. The measured values were interpolated or scaled from other doses, and the other elements and quantities are unchecked at this one. No measured shift was compared for Ge. No measured shift was compared for Lu.", "limits": "There is no silicon channel, gate metal or fixed charge, and the layer was put at the interface by hand. The potentials have no explicit long-range electrostatics. PET-MAD's energies favour large dipoles more than r²SCAN's do, so it probably exaggerates differences between layers. The slab's free faces can set its gap. The melt's height is fixed by an assumed volume for each oxide, which the added thickness mostly repeats.", "note": "This is one small glass. Its step scatters from glass to glass by 0.6 to 1.2 V, depending on the layer, so only the mean of many is a prediction. A state's shares are as the DFT code divides it among the atoms, and another division would give other shares.", "zero_of_the_shifts": "The blank only adds HfO₂ to HfO₂, which should shift nothing, yet its vacuum step lies 0.41 ± 0.05 V from that of the stack with no layer, for an unknown cause. So the zero of these shifts is unsure by about that much, and those from the blank were mostly more negative than the measured ones. This layer's mean shift is negative from the blank and positive from the stack with no layer, so the calculation doesn't show which way it moves a threshold.", "threshold_shift_of_all_cells_V": {"mean": -0.181, "standard_error": 0.082, "cells": 127, "mean_from_the_stack_with_no_layer": 0.219}, "r2SCAN": {"vacuum_step_hafnia_less_silica_eV": -1.033, "slab_gap_eV": 4.182, "highest_filled_state_shares": {"O": 0.93, "Si": 0.0, "Hf": 0.01, "Lu": 0.05, "Ge": 0.01}, "lowest_empty_state_shares": {"O": 0.4, "Si": 0.0, "Hf": 0.6, "Lu": 0.0, "Ge": 0.0}, "threshold_shift_V": -0.051, "largest_force_left_eV_per_angstrom": 0.116, "dopants": {"Ge": {"effective_coordination_number": 4.45, "oxygen_bond_angstrom": 1.795, "share_of_its_oxygens_on_Si": 0.09, "share_of_its_oxygens_on_Hf": 0.52}, "Lu": {"effective_coordination_number": 4.98, "oxygen_bond_angstrom": 2.194, "share_of_its_oxygens_on_Si": 0.26, "share_of_its_oxygens_on_Hf": 0.39}}, "Si_O_Si_bridges": 44, "oxygens_on_one_Si": 8, "O_O_bonds": 0}, "structure_from_the_learned_potentials": {"cell_angstrom": [10.5, 10.5, 30.0], "elements": "O O O Si O O Si O O Si Si Si O O Si Si O Si O Si O Si Si Si O O Si O Si O O O Si Si O O Si O O Si O O Si O O O O O O O O O O Si O Si Si O O Si O O O O O O O O Si O O O O O O O Hf Hf Hf Hf Hf Hf O Hf O Hf O O O O Hf O Hf O O O Hf O O Hf O O O O O O Hf Hf O O O O Hf Hf O O O O O O O O O O Hf O O O O O Hf Hf Hf Hf O Hf O Hf O O O O O Hf O Lu O O Lu O O Ge O O O O Ge Ge O Ge Lu Lu Ge Ge Lu O O O O O O Lu O O O O O", "tags": "100100001000001110111101111100100010100001000010111100110001100001110101211222212111111212221122221122111111212121212111212221212211222212121221111111111111111111111111111111111", "positions_angstrom": [[1.233, 10.296, 12.653], [1.394, 6.51, 7.317], [8.62, 4.161, 5.06], [0.361, 6.508, 10.834], [8.257, 10.079, 8.599], [5.277, 7.773, 5.531], [3.845, 8.242, 6.099], [9.301, 0.424, 6.498], [5.333, 8.05, 10.212], [4.896, 7.31, 8.81], [1.675, 0.043, 8.685], [8.517, 4.153, 8.188], [9.757, 8.275, 7.231], [2.667, 0.768, 7.648], [8.327, 10.088, 10.256], [6.931, 2.368, 10.986], [5.552, 2.294, 11.857], [6.628, 7.547, 6.385], [4.04, 6.078, 9.508], [2.486, 0.402, 11.738], [4.019, 2.12, 9.764], [2.555, 0.45, 15.994], [4.367, 3.67, 6.102], [6.487, 7.747, 11.364], [9.831, 9.954, 10.879], [9.634, 5.706, 11.558], [8.192, 5.125, 11.068], [0.76, 7.848, 11.682], [2.022, 5.938, 5.934], [6.277, 7.185, 7.952], [7.637, 8.788, 10.932], [3.202, 4.806, 5.968], [3.911, 0.792, 6.638], [8.727, 9.536, 7.149], [6.499, 2.688, 9.438], [3.847, 7.892, 7.703], [0.073, 9.242, 12.135], [3.892, 2.138, 5.68], [4.679, 3.568, 7.692], [0.535, 7.675, 8.038], [0.061, 2.708, 6.228], [7.822, 3.612, 11.575], [7.195, 4.681, 5.73], [7.486, 8.92, 6.318], [1.434, 8.998, 8.281], [0.747, 5.16, 5.218], [9.69, 8.951, 13.484], [3.81, 9.864, 5.857], [10.408, 7.072, 9.394], [7.707, 0.951, 10.898], [5.912, 7.928, 12.869], [2.78, 1.977, 12.057], [7.202, 4.192, 7.268], [10.064, 4.243, 5.879], [6.173, 8.522, 16.285], [3.253, 5.659, 10.891], [5.148, 2.332, 8.62], [7.341, 6.294, 5.669], [0.371, 0.977, 8.484], [4.055, 2.65, 11.298], [2.062, 0.133, 10.215], [2.702, 7.331, 5.345], [9.688, 4.899, 7.331], [8.979, 2.593, 8.304], [5.714, 4.137, 5.252], [1.642, 5.546, 10.62], [3.835, 4.229, 11.359], [8.306, 5.004, 9.485], [9.943, 1.676, 7.353], [7.026, 6.206, 11.346], [5.21, 1.019, 7.634], [3.824, 10.131, 12.018], [10.117, 0.888, 24.94], [6.628, 1.9, 21.183], [10.144, 1.875, 21.098], [1.368, 3.281, 22.924], [3.12, 4.698, 23.406], [1.368, 2.035, 24.512], [8.374, 7.28, 24.515], [5.051, 9.966, 17.055], [6.62, 4.699, 23.405], [8.347, 3.043, 20.865], [4.778, 6.646, 19.482], [8.315, 8.206, 20.811], [1.771, 6.73, 16.504], [2.941, 0.518, 19.568], [6.579, 4.423, 21.277], [8.379, 8.529, 22.933], [1.37, 4.287, 16.335], [1.369, 5.808, 23.125], [10.12, 9.944, 23.418], [1.371, 8.53, 22.932], [1.249, 3.046, 20.783], [7.885, 7.173, 18.968], [10.124, 8.576, 24.895], [3.119, 8.578, 24.888], [8.369, 2.033, 24.51], [3.117, 3.331, 24.881], [6.213, 5.654, 17.229], [6.605, 5.677, 19.5], [10.118, 3.329, 24.886], [4.868, 0.56, 23.122], [10.024, 7.014, 20.64], [7.943, 6.633, 14.582], [6.653, 9.66, 21.301], [3.259, 9.699, 21.144], [4.934, 8.279, 20.814], [4.93, 4.203, 17.072], [4.871, 5.812, 23.117], [3.141, 7.193, 21.215], [6.617, 3.329, 24.876], [6.626, 7.092, 21.119], [3.117, 9.946, 23.414], [6.709, 0.475, 19.696], [3.124, 6.135, 24.934], [4.859, 1.347, 19.445], [8.371, 0.556, 23.126], [10.15, 4.473, 21.269], [10.105, 9.531, 21.269], [3.131, 4.93, 18.224], [3.119, 0.89, 24.937], [0.715, 4.147, 19.073], [1.367, 0.558, 23.127], [4.866, 3.286, 22.922], [6.619, 9.947, 23.414], [8.396, 4.569, 19.471], [6.621, 6.136, 24.933], [5.375, 3.973, 19.122], [8.375, 3.281, 22.924], [8.372, 5.809, 23.122], [10.091, 0.372, 19.541], [4.915, 2.955, 20.799], [4.868, 2.036, 24.506], [4.872, 7.282, 24.512], [10.12, 6.134, 24.938], [10.121, 4.696, 23.41], [8.381, 1.653, 19.39], [1.371, 7.281, 24.516], [1.342, 9.608, 19.385], [6.622, 8.578, 24.886], [3.002, 1.982, 20.989], [4.87, 8.534, 22.93], [6.617, 0.889, 24.934], [1.342, 8.194, 20.791], [8.817, 2.919, 16.878], [2.248, 5.551, 14.73], [3.97, 10.483, 15.318], [5.995, 2.653, 16.413], [10.072, 10.417, 15.379], [9.497, 8.42, 15.988], [8.199, 0.834, 15.176], [9.931, 5.479, 19.622], [1.374, 1.464, 15.586], [0.416, 6.454, 14.185], [6.881, 0.394, 17.51], [10.039, 0.416, 17.493], [2.682, 8.157, 16.307], [1.379, 5.462, 17.732], [3.347, 6.562, 12.22], [9.5, 7.364, 14.536], [5.951, 6.672, 15.229], [8.002, 8.621, 17.439], [3.245, 5.862, 19.881], [7.557, 1.819, 16.453], [0.323, 2.593, 17.229], [3.655, 8.593, 17.622], [3.587, 7.559, 14.915], [3.18, 0.746, 17.49], [1.259, 1.688, 19.154], [4.32, 5.032, 15.353], [10.174, 6.055, 17.958], [3.922, 8.385, 12.99], [1.723, 6.618, 19.338], [8.406, 9.612, 19.34], [3.144, 4.49, 21.049], [1.667, 9.524, 15.859], [5.446, 9.374, 19.088]]}, "structure_after_r2SCAN": {"cell_angstrom": [10.5, 10.5, 30.0], "elements": "O O O Si O O Si O O Si Si Si O O Si Si O Si O Si O Si Si Si O O Si O Si O O O Si Si O O Si O O Si O O Si O O O O O O O O O O Si O Si Si O O Si O O O O O O O O Si O O O O O O O Hf Hf Hf Hf Hf Hf O Hf O Hf O O O O Hf O Hf O O O Hf O O Hf O O O O O O Hf Hf O O O O Hf Hf O O O O O O O O O O Hf O O O O O Hf Hf Hf Hf O Hf O Hf O O O O O Hf O Lu O O Lu O O Ge O O O O Ge Ge O Ge Lu Lu Ge Ge Lu O O O O O O Lu O O O O O", "tags": "100100001000001110111101111100100010100001000010111100110001100001110101211222212111111212221122221122111111212121212111212221212211222212121221111111111111111111111111111111111", "positions_angstrom": [[1.314, 10.318, 12.621], [1.394, 6.51, 7.317], [8.62, 4.161, 5.06], [0.442, 6.5, 10.805], [8.257, 10.079, 8.599], [5.277, 7.773, 5.531], [3.845, 8.242, 6.099], [9.301, 0.424, 6.498], [5.391, 8.033, 10.225], [4.896, 7.31, 8.81], [1.675, 0.043, 8.685], [8.517, 4.153, 8.188], [9.757, 8.275, 7.231], [2.667, 0.768, 7.648], [8.392, 10.083, 10.232], [6.974, 2.342, 10.976], [5.604, 2.305, 11.86], [6.628, 7.547, 6.385], [4.078, 6.066, 9.498], [2.554, 0.45, 11.706], [4.03, 2.146, 9.772], [3.141, 0.425, 15.724], [4.367, 3.67, 6.102], [6.641, 7.704, 11.285], [9.921, 10.01, 10.793], [9.711, 5.713, 11.543], [8.278, 5.088, 11.073], [0.938, 7.904, 11.481], [2.022, 5.938, 5.934], [6.277, 7.185, 7.952], [7.804, 8.694, 10.81], [3.202, 4.806, 5.968], [3.911, 0.792, 6.638], [8.727, 9.536, 7.149], [6.511, 2.666, 9.434], [3.847, 7.892, 7.703], [0.201, 9.25, 11.99], [3.892, 2.138, 5.68], [4.679, 3.568, 7.692], [0.535, 7.675, 8.038], [0.061, 2.708, 6.228], [7.912, 3.565, 11.551], [7.195, 4.681, 5.73], [7.486, 8.92, 6.318], [1.434, 8.998, 8.281], [0.747, 5.16, 5.218], [9.855, 8.858, 13.301], [3.81, 9.864, 5.857], [10.425, 7.005, 9.363], [7.71, 0.9, 10.9], [6.18, 7.963, 12.809], [2.811, 2.02, 12.048], [7.202, 4.192, 7.268], [10.064, 4.243, 5.879], [6.785, 8.528, 16.058], [3.326, 5.664, 10.898], [5.148, 2.332, 8.62], [7.341, 6.294, 5.669], [0.371, 0.977, 8.484], [4.111, 2.664, 11.308], [2.085, 0.142, 10.206], [2.702, 7.331, 5.345], [9.688, 4.899, 7.331], [8.979, 2.593, 8.304], [5.714, 4.137, 5.252], [1.722, 5.531, 10.634], [3.91, 4.246, 11.397], [8.351, 4.994, 9.488], [9.943, 1.676, 7.353], [7.075, 6.139, 11.312], [5.21, 1.019, 7.634], [3.927, 10.234, 11.933], [10.718, 0.978, 24.65], [7.225, 1.994, 20.895], [10.74, 1.945, 20.809], [1.969, 3.371, 22.634], [3.721, 4.789, 23.116], [1.968, 2.126, 24.222], [8.974, 7.371, 24.225], [5.632, 9.948, 16.782], [7.22, 4.79, 23.115], [8.934, 3.123, 20.574], [5.354, 6.726, 19.209], [8.878, 8.288, 20.527], [2.241, 6.738, 16.233], [3.57, 0.576, 19.308], [7.159, 4.512, 20.985], [8.98, 8.62, 22.643], [1.926, 4.278, 16.054], [1.97, 5.899, 22.835], [10.721, 10.035, 23.128], [1.972, 8.62, 22.642], [1.847, 3.094, 20.496], [8.434, 7.292, 18.664], [10.724, 8.667, 24.605], [3.72, 8.669, 24.598], [8.97, 2.124, 24.22], [3.718, 3.421, 24.59], [6.755, 5.685, 16.949], [7.184, 5.768, 19.187], [10.719, 3.42, 24.596], [5.469, 0.65, 22.831], [10.584, 7.094, 20.354], [8.42, 6.527, 14.338], [7.235, 9.748, 21.011], [3.86, 9.793, 20.894], [5.504, 8.353, 20.542], [5.502, 4.223, 16.793], [5.472, 5.903, 22.827], [3.717, 7.279, 20.926], [7.217, 3.42, 24.586], [7.206, 7.174, 20.834], [3.718, 10.037, 23.124], [7.283, 0.578, 19.419], [3.725, 6.226, 24.644], [5.445, 1.485, 19.159], [8.972, 0.647, 22.836], [10.772, 4.556, 20.983], [10.698, 9.611, 20.983], [3.702, 5.001, 17.933], [3.719, 0.98, 24.646], [1.276, 4.155, 18.773], [1.968, 0.648, 22.837], [5.467, 3.377, 22.632], [7.219, 10.038, 23.124], [8.978, 4.671, 19.217], [7.221, 6.227, 24.643], [5.961, 4.06, 18.834], [8.976, 3.371, 22.634], [8.972, 5.9, 22.832], [10.689, 0.424, 19.27], [5.502, 3.058, 20.513], [5.468, 2.126, 24.216], [5.473, 7.373, 24.222], [10.72, 6.225, 24.648], [10.721, 4.786, 23.12], [8.982, 1.744, 19.096], [1.972, 7.372, 24.226], [1.95, 9.653, 19.116], [7.222, 8.669, 24.596], [3.592, 2.051, 20.717], [5.471, 8.625, 22.64], [7.217, 0.98, 24.644], [1.91, 8.248, 20.511], [9.398, 2.914, 16.515], [2.782, 5.577, 14.443], [4.533, 10.432, 15.018], [6.57, 2.674, 16.106], [10.649, 10.382, 15.069], [10.107, 8.367, 15.744], [8.75, 0.767, 14.909], [10.535, 5.542, 19.352], [1.966, 1.443, 15.312], [0.888, 6.443, 13.892], [7.434, 0.436, 17.24], [10.591, 0.374, 17.197], [3.203, 8.13, 16.137], [1.929, 5.45, 17.452], [3.506, 6.593, 12.202], [9.956, 7.281, 14.338], [6.432, 6.707, 14.971], [8.631, 8.767, 17.165], [3.817, 5.939, 19.581], [8.119, 1.824, 16.136], [0.889, 2.592, 16.931], [4.247, 8.556, 17.385], [4.11, 7.528, 14.749], [3.783, 0.719, 17.207], [1.866, 1.72, 18.857], [4.857, 5.022, 15.081], [10.736, 6.074, 17.678], [4.195, 8.475, 12.886], [2.26, 6.649, 19.084], [8.981, 9.713, 19.09], [3.74, 4.573, 20.758], [2.24, 9.506, 15.605], [5.913, 9.524, 18.849]]}, "run_times": ["melt and quench of 2 cells with the learned potential PET-MAD, 64 runs (177 atoms): 4,263 to 6,006 s each on 4 vCPUs (AMD EPYC).", "r²SCAN relaxation, 127 runs (177 atoms): 154 to 1,325 s each on 16 vCPUs (AMD EPYC, Intel Xeon).", "HSE06 single point, 4 runs (177 atoms): 616 to 988 s each on 16 vCPUs (AMD EPYC, Intel Xeon).", "r²SCAN relaxation (177 atoms): 655 s on 16 vCPUs (Intel Xeon)."]}